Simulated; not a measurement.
{"formula": "YNiRhSn", "space_group": "F-43m", "property": "band gap", "method": {"name": "HSE06, without phonons or spin–orbit coupling", "program": "dft", "known_error": "In our tests HSE06 closed several narrow gaps, of up to 0.3 eV, and an optical one of 0.75 eV. A zero can also be false where the real crystal has a lower symmetry."}, "caution": "The crystal's structure or ground state is in some doubt; see the notes after the results.", "structure": {"cell": {"a": 6.542}, "sites": [["Y", "4a", 0, 0, 0], ["Ni", "4c", 0.25, 0.25, 0.25], ["Rh", "4d", 0.75, 0.75, 0.75], ["Sn", "4b", 0.5, 0.5, 0.5]], "relaxed_in": "r²SCAN", "starting_structure": "a calculated one from the Open Quantum Materials Database"}, "values": {"band_gap_eV": 0.0}, "ground_state": {"method": "r²SCAN", "program": "dft", "energy_above_hull_meV_per_atom": 131, "band_gap_eV": 0.0, "band_gap_with_spin_orbit_eV": 0.0, "magnetic_order": "antiferromagnetic"}, "notes_on_the_results": {"notes": ["The remaining notes are on the crystal's structure and ground state.", "Only some starts reach its moments, and DFT often gives such a metal moments that the real one lacks, so this one's may not be real."]}, "run_times": {"this_property": ["HSE06 single point with band energies (8 atoms, 108 k-points, bands at 9 k-points, spin-polarised): 11 min on 16 vCPUs (Intel Xeon).", "HSE06 single point (8 atoms, 108 k-points, spin-polarised): 6.2 min on 16 vCPUs (AMD EPYC).", "Together these used 4.6 vCPU-hours."]}}